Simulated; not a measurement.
{"formula": "GaNbO4", "space_group": "I-4", "property": "spin–orbit splittings at the band edges", "method": {"name": "r²SCAN with spin–orbit coupling", "program": "dft", "known_error": "In our tests on 11 semiconductors with no atom heavier than tellurium, r²SCAN's split-off energies were typically 5% under the measured ones (in Carrier and Wei, arXiv:cond-mat/0403409), while its gaps are usually too narrow, and its spin splittings have had only one test against measurement (Sakano et al., arXiv:1205.3005)."}, "notes": ["The bands, and so the gap, were made self-consistent with spin–orbit coupling, with no atom moved.", "Coordinates of k are in the reciprocal axes of the conventional cell.", "The remaining notes are on the crystal's structure and ground state.", "In a wide-gap oxide of Ti, V, Nb, Ta, Mo or W, the gap in r²SCAN+rVV10 is typically 0 to 15% below the measured edge of absorption, by our tests."], "caution": "The crystal's structure or ground state is in some doubt; see the notes after the results.", "structure": {"cell": {"a": 5.783, "c": 8.394}, "sites": [["Ga", "2a", 0, 0, 0], ["Nb", "2c", 0, 0.5, 0.25], ["O", "8g", 0.0657, 0.2484, 0.1245]], "relaxed_in": "r²SCAN+rVV10", "starting_structure": "a calculated one from the Alexandria database"}, "values": {"r²SCAN_gap_without_the_coupling_eV": 5.55, "r²SCAN_gap_with_the_coupling_eV": 5.55, "valence_top_at": "Γ", "conduction_bottom_at": "zone-boundary point k = (0, 0, 1)", "valence_spin_splitting_meV": 0, "valence_spin_splitting_coefficient_α_eV_Å": "under 0.05", "conduction_spin_splitting_meV": 0, "conduction_spin_splitting_coefficient_α_eV_Å": 0.07}, "ground_state": {"method": "r²SCAN+rVV10", "program": "dft", "energy_above_hull_meV_per_atom": 209, "magnetic_order": "none"}, "notes_on_the_results": {"notes": ["Without the coupling, the valence edge at Γ has three levels within 129 meV. With it, the second pair of levels there lies 7.3 meV lower than the first, and the third 133 meV lower. The closest fit to one threefold level has a split-off energy of 11 meV. That doesn't count as a value, since unrelated levels can fit so small an energy by chance.", "Without the coupling, the conduction edge isn't a threefold level that lies clear of the other bands, so it gets no split-off energy.", "Spins at the valence edge: the band's two branches lie within 1 meV of each other. Near Γ they have no splitting that is linear in k, or one with a coefficient under 0.05 eV Å. The fit gives about 0.015, which is too small to be resolved here.", "Spins at the conduction edge: the band's two branches lie within 1 meV of each other. Near the zone-boundary point k = (0, 0, 1) they part by 2αk, with a linear coefficient α of 0.07 eV Å across [0 0 1] and next to nothing along it. The spins turn the opposite way to k as k goes round the point, in Dresselhaus's pattern. Their component along any one axis makes up at most 50% of their squared length, with each direction of k weighted by its splitting squared. Rashba's pattern makes up 0% of the spins' squared length, with the same weights.", "The remaining notes are on the crystal's structure and ground state.", "The crystal lies 209 meV per atom above another structure of this formula, one built by analogy with a form of InNbO₄, in space group P2/c.", "Another structure of this formula, one from the Materials Project in space group C2/m, lies 188 meV per atom below the crystal."]}, "run_times": {"this_property": ["r²SCAN single point, 2 runs (6 atoms): 5 s (4×4×4 k-mesh) and 10 s (300 k-points) on 4 vCPUs (AMD EPYC).", "r²SCAN single point with band energies, 3 runs (6 atoms, 4×4×4 k-mesh): from 6 s (bands at 6 k-points) to 11 s (bands at 75 k-points) on 4 vCPUs (AMD EPYC), summing to 24 s.", "r²SCAN+SOC single point with band energies (6 atoms, 4×4×4 k-mesh, with a search for the band edges over many further k-points): 11 s on 16 vCPUs (AMD EPYC).", "Together these used 5.5 vCPU-minutes."]}}